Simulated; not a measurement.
{"formula": "Cu2MnInSe4", "space_group": "I-42m", "property": "magnetic moments under pressure", "method": {"name": "r²SCAN, from cells of slightly less and more volume with the shape and atoms relaxed, at 0 K", "program": "dft", "known_error": "In our tests of r²SCAN on three strongly magnetic metals, the net moment's fall with pressure was within 12% of the measured one in two of them, but three times too small in YFe₂, and in 29 crystals whose d ln m/d ln V was 1 or more, another meta-GGA found no magnetic order in half, and typically differed by a factor of two in the rest."}, "notes": ["The remaining notes are on the crystal's structure and ground state.", "Without a U, r²SCAN can turn an insulating sulfide or selenide with moments into a metal, as r²SCAN did GaV₄S₈ in our tests, though most such metals had no gap in HSE06 either.", "r²SCAN can give a metal moments that are too large, or that the real one lacks, and can choose the wrong order."], "caution": "The crystal's structure or ground state is in some doubt; see the notes after the results.", "values": {"log_moment_slope_with_log_volume": 0.5, "hydrostatic_bulk_modulus_GPa": 61.2}, "structure": {"cell": {"a": 5.727, "c": 11.41}, "sites": [["Cu", "4d", 0, 0.5, 0.25], ["Mn", "2a", 0, 0, 0], ["In", "2b", 0, 0, 0.5], ["Se", "8i", 0.2409, 0.2409, 0.1358]], "relaxed_in": "r²SCAN", "starting_structure": "a calculated one from the Alexandria database"}, "ground_state": {"method": "r²SCAN", "program": "dft", "energy_above_hull_meV_per_atom": 10, "magnetic_order": "ferromagnetic"}, "notes_on_the_results": {"notes": ["With 2% less and more volume (steps of 0.02 in ln V), and the shape and atoms relaxed, in the same magnetic order, the pressure changes by +1.28 and −1.16 GPa, which is a bulk modulus of 61.2 GPa. Each 1% of volume changes a by 0.31% and c by 0.37%.", "The integral of the spin density's size, which is 0.65 μB per atom, changes by −1.01% when squeezed and by +1.00% when stretched, so d ln m/d ln V is 0.50. The net moment doesn't change.", "The remaining notes are on the crystal's structure and ground state.", "The Mn ions lie on a symmetry axis and, by a rough count from the net moment, may have their d level partly filled. Uniform strains that split it led to no clearly lower state, but no run started from a Jahn–Teller distortion that alternates from ion to ion. So r²SCAN could have missed a gap that needs such a distortion, or an order of the orbitals or charges."]}, "run_times": {"this_property": ["r²SCAN relaxation in a fixed cell, 5 runs (8 atoms, 432 k-points, spin-polarised): from 15 s (1 step) to 27 s (3 steps) on 16 vCPUs (AMD EPYC), summing to 1.7 min."]}}